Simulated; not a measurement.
{"formula": "La(CN2)F", "space_group": "Cmcm", "property": "point defect", "of": {"defect": "N vacancy"}, "method": {"name": "HSE06 supercell at one k-point, with the atoms held where r²SCAN left them after a search in PBEsol, and corrected for its size", "program": "VASP 6.6.1, with our DFT code for the band gap and the permittivities, and pydefect 0.10.1 for the correction", "known_error": "Seven anion vacancies' levels were 0.5 eV from measured ones on average."}, "notes": ["Charges from +3 to −3 were calculated, in a supercell of 80 atoms whose images lie 11.0 Å apart. There, at one mean-value k-point, away from Γ, VASP relaxed 13 defect structures with PBEsol, and then, with r²SCAN, the best at each charge that the defect held. A relaxation stops, often at its first step in the second functional, once it is predicted to gain under 4 meV more in the first or 8 meV in the second, and that gain is counted. One that runs out of steps may have up to 50 meV left. The size correction (after Kumagai and Oba) uses a static permittivity of 11.8 to 19.0 by axis.", "The remaining notes are on the crystal's structure and ground state.", "The gap in r²SCAN is typically 20 to 30% too narrow, by our tests."], "caution": "Some of these results are doubtful; see the notes after them.", "structure": {"cell": {"a": 3.877, "b": 8.736, "c": 7.84}, "sites": [["La", "4c", 0, 0.2774, 0.25], ["C", "4a", 0, 0, 0], ["N", "8f", 0, 0.1316, 0.5525], ["F", "4c", 0, 0.5822, 0.25]], "relaxed_in": "r²SCAN", "starting_structure": "a calculated one from the Materials Project"}, "values": {"host_band_gap_eV": 3.95, "stable_charges": null, "transition_levels": [{"charges": "+1/0", "above_valence_band_eV": 3.54, "below_conduction_band_eV": 0.41}, {"charges": "0/-2", "above_valence_band_eV": null, "below_conduction_band_eV": null}]}, "ground_state": {"method": "r²SCAN", "program": "our DFT code", "energy_above_hull_meV_per_atom": 0, "magnetic_order": "none"}, "notes_on_the_results": {"notes": ["VASP then ran HSE06 on five of the defect's structures and on the perfect cell, with the atoms held. Those are the states that were stable in r²SCAN or might become so, and the hybrid hasn't tested any other charge. The valence-band top is the perfect cell's highest level, moved by r²SCAN's step from its k-point to the true top, and the gap of 4.0 eV is HSE06's by our DFT code.", "At a charge of −1 it was run only without spin, between two states that have spin. So a lower state there may have been missed, and the level that skips it isn't settled.", "As the Fermi level rises through the gap, the defect's charge seems to go from +1 to 0, then −2. (+1/0) lies 3.54 eV above the valence-band top and 0.41 eV below the conduction-band bottom. (0/−2) isn't settled, and came out 3.65 eV above the valence-band top and 0.31 eV below the conduction-band bottom. It takes more than one electron at once, but there the charge −1 lies 0.02 eV higher, so near that a negative U isn't shown.", "Counting from the valence-band top, the study from r²SCAN's energies, in the same gap, has (+1/0) at 3.31 eV; (0/−1) at 3.51 eV; (−1/−2) at 3.56 eV.", "At a charge of +1, its nearest C (at first 1.22 Å away) moves about 0.4 Å inwards. At a charge of 0, with one unpaired electron and 75% of the atoms' spin on one C, one N and two La, its nearest C (at first 1.22 Å away) moves about 0.45 Å inwards. At a charge of −2, with one unpaired electron and 71% of the atoms' spin on one C, one N and one La, its nearest C (at first 1.22 Å away) moves about 0.5 Å inwards.", "Much of the conduction-band bottom lies on La, whose 4f levels r²SCAN misplaces, so the defect's levels are less sure than usual. Not every starting structure settled in the search for a distortion that traps an electron at a charge of +1, so a lower state at a charge of 0 may have been missed.", "In r²SCAN another spin lay about as low at a charge of −1. The hybrid wasn't run with that spin, so such a charge may be more stable than it seems here.", "HSE06 often makes so wide a gap too narrow, by a few tenths of an eV or, in the widest, by over 2 eV, so levels may lie further from one edge or both than is given, and one just inside the true gap may be missed."]}, "run_times": {"this_property": ["Our DFT code, r²SCAN single point (10 atoms, 80 k-points): 5 s on 4 vCPUs (AMD EPYC).", "Our DFT code, HSE06 single point with band energies (10 atoms, 75 k-points, bands at 1 k-point): 33 s on 16 vCPUs (AMD EPYC).", "Our DFT code, r²SCAN single point with band energies (10 atoms, 144 k-points, bands at 4 k-points): 6 s on 4 vCPUs (AMD EPYC).", "Our DFT code, r²SCAN DFPT Γ-point phonons, permittivity and Born charges with their ground state (10 atoms, 80 k-points, further k-points of its own for the field's response): 18 s on 16 vCPUs (AMD EPYC).", "pydefect, finite-size charge corrections, 24 runs: 2 to 4 s each on 4 vCPUs (AMD EPYC), summing to 62 s.", "Its runs, timed or not, include those on the perfect crystal, and the semilocal search for the defect's structures."]}}